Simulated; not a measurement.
{"formula": "Sc3AsS2", "space_group": "P-3m1", "property": "Bader charges", "method": {"name": "r²SCAN, with Bader's analysis of the density", "program": "our DFT code", "known_error": "In our tests on over 100 crystals, our DFT code's and VASP's mean charges of an element differed by 0.01 e in the median, and by about 0.3 e at most, in perchlorates, where our DFT code's match a calculation with all the electrons."}, "notes": ["A Bader charge is not an oxidation state: in a salt it's usually smaller, and in an alloy it also counts how the atoms share the space.", "Our own script averages the atoms' charges, and gives any maximum of the density on a bond between two like atoms of a non-metal or metalloid to those atoms.", "Electrons between the atoms, as in an electride, count as an atom's unless the density has a maximum there."], "structure": {"cell": {"a": 3.751, "c": 9.17}, "sites": [["Sc", "1a", 0, 0, 0], ["Sc", "2d", "1/3", "2/3", 0.3289], ["As", "1b", 0, 0, 0.5], ["S", "2d", "1/3", "2/3", 0.838]], "relaxed_in": "r²SCAN", "starting_structure": "a calculated one from the Open Quantum Materials Database"}, "values": {"mean_charges_e": {"Sc": 1.65, "As": -1.76, "S": -1.59}, "mean_basin_volumes_Å3": {"Sc": 10.9, "As": 28.4, "S": 25.4}}, "ground_state": {"method": "r²SCAN", "program": "our DFT code", "energy_above_hull_meV_per_atom": 13, "magnetic_order": "none"}, "notes_on_the_results": {"notes": ["The remaining notes are on the crystal's structure and ground state.", "Another structure of this formula, one from Alexandria in space group Immm, lies 7 meV per atom below the crystal."]}, "run_times": {"this_property": ["Our DFT code, r²SCAN single point with Bader charges (6 atoms, 882 k-points): 20 s on 4 vCPUs (Intel Xeon)."]}}